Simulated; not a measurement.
{"formula": "BiAuTe2", "space_group": "R-3m", "property": "orbital make-up of the electronic states", "method": {"name": "r²SCAN+rVV10, with Löwdin's projections of the states", "program": "our DFT code", "known_error": "In our tests on 61 crystals, our DFT code and VASP agreed within 0.05 eV on a centre and 1 point on a share nine times in ten, but another choice of orbitals often changes a share by 10 to 60% of itself, and typically moves a centre by 0.1 eV, or by 0.3 for an early metal's d and 0.7 for a metal's p."}, "notes": ["Our DFT code projects the states on free atoms' orbitals, made orthogonal by Löwdin's method, and our own script averages over energy, so counts and shares are approximate.", "A shell's centre is the mean energy of the middle 80% of its filled states, over all its element's atoms, and its marks are the means around their 10% and 90% points. Its count includes its share of the bonds, so a formally empty shell has one too.", "Energies are from the valence-band top, and states are counted down to −12 eV, or −17 for Bi 6s, Bi 6p, Te 5s and Te 5p. A shell may have gaps between its marks, so its centre is a mean and needn't be a level. Weight in a distant band can pull a mark far out, and the centre too.", "The shares of the highest filled and the lowest empty state are means over any states that are degenerate with them. Those within 0.3 eV can differ, since a flatter band nearby can outweigh that state.", "The rest of the states lies in shells that aren't named, such as most elements' outer s, or in no orbital, as between the atoms. Most metals' empty p shells aren't projected on, so their neighbours' counts and shares take in part of that weight.", "These states are calculated without spin–orbit coupling, which would split Au 5d, Bi 6p and Te 5p, and could mix or swap the make-up of the band edges.", "The remaining notes are on the crystal's structure and ground state.", "The ground state's two gaps alone don't show whether spin–orbit coupling has inverted the bands.", "Without spin–orbit coupling, the gap in r²SCAN+rVV10 of a compound of Pb, Bi or Po can be far wider than the real one, as it is in PbTe and Bi₂Te₃.", "With spin–orbit coupling a gap in r²SCAN+rVV10 is usually too narrow, unless the bands are inverted, so it needn't be nearer the real one than the gap without."], "values": {"filled_shells": {"Bi 6s": {"electrons_per_atom": 2.0, "centre_eV": -10.49, "lower_mark_eV": -12.6, "upper_mark_eV": -3.8}, "Bi 6p": {"electrons_per_atom": 2.5, "centre_eV": null, "lower_mark_eV": null, "upper_mark_eV": -1.6}, "Au 5d": {"electrons_per_atom": 9.8, "centre_eV": -2.81, "lower_mark_eV": -4.2, "upper_mark_eV": -1.9}, "Te 5s": {"electrons_per_atom": 1.8, "centre_eV": -10.76, "lower_mark_eV": -12.2, "upper_mark_eV": -7.6}, "Te 5p": {"electrons_per_atom": 4.4, "centre_eV": -2.11, "lower_mark_eV": -4.9, "upper_mark_eV": -0.4}}, "shares_within_0.3_eV_of_the_valence_band_top_percent": {"Te 5p": 78, "Au 5d": 11, "Bi 6s": 7, "Bi 6p": 2, "the rest": 2}, "shares_within_0.3_eV_of_the_conduction_band_bottom_percent": {"Bi 6p": 56, "Te 5s": 16, "Te 5p": 11, "Au 5d": 2, "the rest": 16}, "shares_of_the_highest_filled_state_percent": {"Te 5p": 79, "Au 5d": 11, "Bi 6s": 8, "the rest": 1}, "shares_of_the_lowest_empty_state_percent": {"Bi 6p": 56, "Te 5s": 18, "Te 5p": 5, "Au 5d": 3, "the rest": 19}}, "structure": {"cell": {"a": 4.568, "c": 25.364}, "sites": [["Bi", "3a", 0, 0, 0], ["Au", "3b", 0, 0, 0.5], ["Te", "6c", 0, 0, 0.3995]], "relaxed_in": "r²SCAN+rVV10", "starting_structure": "a calculated one from the Alexandria database"}, "ground_state": {"method": "r²SCAN+rVV10", "program": "our DFT code", "energy_above_hull_meV_per_atom": 196, "magnetic_order": "none"}, "notes_on_the_results": {"notes": ["Part of Bi 6p lies far down, among the s bands, which pull its lower mark down to −8.9 eV, and can pull its centre too, which comes out at −3.43 eV, so neither is given as a value.", "The remaining notes are on the crystal's structure and ground state.", "Another structure of this formula, one built by analogy in space group R-3m too but with its atoms arranged differently, lies 98 meV per atom below the crystal."]}, "run_times": {"this_property": ["Our DFT code, r²SCAN+rVV10 single point with density of states (4 atoms, 7×7×7 k-mesh, 14×14×14 k-mesh for the density of states): 13 s on 16 vCPUs (Intel Xeon)."]}}